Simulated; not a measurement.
{"formula": "YTaIr2Sb2", "space_group": "Pmn2_1", "property": "elastic stiffness", "method": {"name": "r²SCAN, from the stresses under strains of about 1% with the atoms relaxed, at 0 K", "program": "dft", "known_error": "In our tests of r²SCAN on semiconductors and insulators without moments, the bulk modulus was typically 6% from the measured one (167 crystals), and the shear modulus 4%, mostly too high (57)."}, "notes": ["The constants are the independent ones, in Voigt's notation, with x along a and y in the plane of a and b.", "The first three moduli are a polycrystal's, as Hill's means of Reuss's and Voigt's bounds, and they give the sound speeds and the Debye temperature. The hydrostatic bulk modulus is a single crystal's, in the limit of zero pressure. The minimum conductivity is Cahill's estimate of what vibrations alone would carry in the same solid fully disordered, at high temperature, and isn't the crystal's.", "An elastically stable crystal can still have unstable vibrations.", "The values leave out spin–orbit coupling.", "The remaining notes are on the crystal's structure and ground state.", "With spin–orbit coupling a gap in r²SCAN is usually too narrow, so it needn't be nearer the real one than the gap without."], "caution": "The crystal's structure or ground state is in some doubt; see the notes after the results.", "values": {"bulk_modulus_GPa": 144, "shear_modulus_GPa": 67.8, "young_modulus_GPa": 176, "poisson_ratio": 0.3, "elastically_stable": true, "elastic_constants_GPa": {"C11": 249, "C12": 95.8, "C13": 104, "C22": 220, "C23": 94.0, "C33": 241, "C44": 64.9, "C55": 70.6, "C66": 64.8}, "density_g_per_cm3": 11.6, "hydrostatic_bulk_modulus_GPa": 143, "bulk_modulus_bounds_GPa": [143, 144], "shear_modulus_bounds_GPa": [67.7, 67.9], "universal_anisotropy_index": 0.02, "bulk_over_shear_modulus": 2.12, "young_moduli_along_x_y_z_GPa": [188, 168, 182], "linear_compressibilities_along_x_y_z_per_TPa": [2.05, 2.71, 2.21], "longitudinal_sound_speed_km_per_s": 4.5, "transverse_sound_speed_km_per_s": 2.42, "mean_sound_speed_km_per_s": 2.7, "debye_temperature_K": 289, "minimum_lattice_thermal_conductivity_W_per_m_K": 0.67}, "structure": {"cell": {"a": 4.49, "b": 9.041, "c": 6.354}, "sites": [["Y", "2a", 0, 0.1239, 0], ["Ta", "2a", 0, 0.6187, 0.0126], ["Ir", "2a", 0, 0.3914, 0.2748], ["Ir", "2a", 0, 0.8486, 0.2312], ["Sb", "2a", 0, 0.1287, 0.4956], ["Sb", "2a", 0, 0.627, 0.5206]], "relaxed_in": "r²SCAN", "starting_structure": "a calculated one from the Open Quantum Materials Database"}, "ground_state": {"method": "r²SCAN", "program": "dft", "energy_above_hull_meV_per_atom": 16, "magnetic_order": "none"}, "notes_on_the_results": {"notes": ["The remaining notes are on the crystal's structure and ground state.", "Without spin–orbit coupling, a narrow gap in r²SCAN of a compound of Sb, Te, Hg or Tl can be too wide as well as too narrow."]}, "run_times": {"this_property": ["r²SCAN relaxation in a fixed cell for the elastic constants, 7 runs (12 atoms, 80 k-points): from 15 s (3 steps) to 57 s (5 steps) on 16 vCPUs (Intel Xeon), summing to 3.8 min."]}}